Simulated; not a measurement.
{"what": "Modifying a surface, as before an etch: added Cl, on bare ZrN(100)", "coverage": "8 Cl atoms in the cell, which is 9.5 per nm², or 1 for each (1×1) cell of the unreconstructed face", "series": "The coverage changes, through 1, 2, 4, 6, 8, 12 and 16 in the cell.", "method": "Plane-wave PAW DFT in our DFT code, with a smooth cutoff centred on 570 eV, a shifted 4×4 mesh, a dipole correction, and Gaussian smearing of 0.2 eV, extrapolated to zero. Slabs and gases were relaxed in r²SCAN+rVV10. RPBE and rev-vdW-DF2 are single points on the r²SCAN+rVV10 structures and lattice, and of those only rev-vdW-DF2 has dispersion. The cell keeps the untreated lattice, so a modified layer can be strained. Energies have no zero-point, thermal or spin–orbit terms, and none is a barrier. Each slab's energy had a search for lower electronic states, spin-polarised ones included. Each gas is the lowest of a few shapes, in each functional's own lowest spin, which needn't be the measured ground state.", "starting_surface": "Zr₃₂N₃₂, over 83.8 Å². The slab was cut from the bulk crystal, with 4 atomic layers. The lowest 2 are held at the bulk's places.", "search": "Basin hopping with short anneals, on the learned potentials PET-MAD-XS and PET-MAD-S (1.6), which have no spin, tried 15,807 structures, with the added atoms on the surface, in its bonds and beneath it. The lowest structures on like materials and with other added elements were also tried here, first on a learned potential. The surface's own atoms could move, but none was added or lost. A structure didn't count if a molecule had come off, if two like added atoms had bonded, if one lay among the held atoms, or if it stood over 6 Å above the starting top. DFT calculated 16 of them and relaxed 3, with PET-MAD-S choosing the optimiser's steps. DFT ranked them without spin, apart from the few that had a search for lower states, and then tried 11 of the others again with spin. The lowest in this cell needn't be the real surface's form, nor one that it can reach.", "known_errors": "This surface's values haven't been checked against measurements. On elemental metals, r²SCAN+rVV10 overbound 14 measured adatoms by a mean 12% of their bonds (0.41 eV), and RPBE erred by 5%. Against nine measured enthalpies of reactions among main-group gases, the bare electronic energies were off by a mean 2% (0.16 eV) in r²SCAN+rVV10, 8% in RPBE, 5% in rev-vdW-DF2 and 2% in HSE06. Against four of tungsten's fluorides, which also lack spin–orbit coupling, r²SCAN+rVV10 overbound by a mean 7% (0.9 eV). Removal energies haven't been checked against measurements, and aren't etch rates. They can jump by several eV between coverages, with how well the hole heals. Of about 1,600 whose remaining atoms another calculation also reached, a fifth were over 10% lower with the rest in its lowest known form. RPBE's removal energies can be far below the others'. In one test each on Si, TiN and HfO₂, relaxing the slabs in RPBE at its own volume raised them by 1, 5 and 19% (up to 0.65 eV), which closed under a fifth of that difference. A second search, twice as hard and from another seed, ended over 0.05 eV a cell above or below the first in 3 of 78 plain overlayers, and in 33 of 76 rebuilt layers. Those 33 differed by a median 3% of the mean reaction energy (0.04 eV), and four by over 10%. On the same structures and one k-point, VASP differed from our DFT code by a mean 0.7% in both 173 reaction energies (0.01 eV) and 100 removal energies (0.03 eV).", "lowest_structure_in_r²SCAN+rVV10": "The added atoms lie on the surface, and break none of its back bonds.", "reaction_energies_eV (negative is downhill)": [{"reaction": "1/2 Cl₂(g) → Cl(surface)", "mean_from_the_starting_surface": {"r²SCAN+rVV10": -2.95, "RPBE": -2.16, "rev-vdW-DF2": -2.62}, "methods_on_its_sign": "they agree", "mean_from_6_to_8_in_the_cell": {"r²SCAN+rVV10": -2.54, "RPBE": -1.59, "rev-vdW-DF2": -2.24}}, {"reaction": "Cl(g) → Cl(surface)", "mean_from_the_starting_surface": {"r²SCAN+rVV10": -4.26, "RPBE": -3.46, "rev-vdW-DF2": -4.03}, "methods_on_its_sign": "they agree"}, {"reaction": "HCl(g) → Cl(surface) + 1/2 H₂(g)", "mean_from_the_starting_surface": {"r²SCAN+rVV10": -1.99, "RPBE": -1.26, "rev-vdW-DF2": -1.76}, "methods_on_its_sign": "they agree"}], "taking_off_an_atom": {"about": "The energy to take one atom of the surface into the gas, alone or with ligands from within 5 Å. PET-MAD-S ranked up to 12 unlike atoms that have enough within that reach, mostly with only their own and the nearest others, and DFT relaxed what the easiest of those left behind. That had no further search, so each value is an upper bound on its reaction's energy in this cell. A lone atom was taken from a modified site. Bonds and moves are net changes, since a like atom can drop into the hole. Only these products were tried.", "from_this_surface": [{"leaves_as": "ZrCl(g)", "its_unpaired_electrons_in_r²SCAN+rVV10": 3, "energy_eV": {"r²SCAN+rVV10": 7.74, "RPBE": 6.04, "rev-vdW-DF2": 8.15}, "methods_on_the_sign": "they agree", "bonds_cut": {"Zr–N": 5}, "its_ligands": "It had 1 of its 1 ligand already.", "atoms_tried": 2, "largest_move_of_the_rest_Å": 0.25}, {"leaves_as": "ZrCl₄(g)", "its_unpaired_electrons_in_r²SCAN+rVV10": 0, "energy_eV": {"r²SCAN+rVV10": 4.0, "RPBE": 0.55, "rev-vdW-DF2": 3.67}, "methods_on_the_sign": "they agree", "bonds_cut": {"Zr–N": 5, "Zr–Cl": 4}, "net_bonds_gained_by_the_rest": {"Zr–Cl": -1}, "its_ligands": "It had 1 of its 4 ligands, and took 3 from other atoms.", "atoms_tried": 2, "largest_move_of_the_rest_Å": 1.64}], "from_the_starting_surface": [{"leaves_as": "Zr(g)", "its_unpaired_electrons_in_r²SCAN+rVV10": 4, "energy_eV": {"r²SCAN+rVV10": 8.88, "RPBE": 8.31, "rev-vdW-DF2": 9.48}, "methods_on_the_sign": "they agree", "bonds_cut": {"Zr–N": 5}, "atoms_tried": 1, "largest_move_of_the_rest_Å": 0.18}]}, "the_modified_layer": {"about": "All in r²SCAN+rVV10, as means over each group. For the surface's own atoms, two numbers are the values before and after the modification. Bonds are judged by distance. A back bond joins two of the starting surface's atoms, other than H and terminal groups, and counts as broken once it's 25% longer or another atom has gone into it. ICOHP (more negative for a stronger covalent bond, and not a bond energy) and the bond order ICOBI come from our DFT code's own, still provisional projection, and compare only between bonds of the same elements. Bader's charges are left out where their basins are in doubt. Löwdin's depend on the projection, and show only trends.", "added_atoms": [{"atoms": "4 Cl, bonded to 1 Zr", "height_over_those_Å": 2.34, "Bader_charge_e": -0.58, "Löwdin_charge_e": -0.22, "Cl–Zr": {"length_Å": 2.342, "ICOHP_eV": -5.73, "ICOBI": 1.03}}, {"atoms": "4 Cl, bonded to 2 Zr", "height_over_those_Å": 2.0, "Bader_charge_e": -0.61, "Löwdin_charge_e": -0.2, "Cl–Zr": {"length_Å": 2.57, "ICOHP_eV": -3.24, "ICOBI": 0.55}}], "lowest_and_highest_added_atom_over_the_starting_top_Å": [2.29, 2.43], "mean_distance_to_the_nearest_like_added_atom_Å": {"Cl": 3.24}, "the_surface's_atoms": [{"atoms": "4 Zr, bonded to 1 Cl of the added atoms", "rise_Å": 0.24, "Bader_charge_e": [1.99, 2.24], "change_of_Löwdin_charge_e": 0.13, "back_bonds_an_atom": {"before": 5.0, "kept": 5.0}, "kept_back_bonds": {"to": "N", "length_Å": [2.268, 2.307], "ICOHP_eV": [-3.69, -3.31], "ICOBI": [0.581, 0.494]}}, {"atoms": "4 Zr, bonded to 2 Cl of the added atoms", "rise_Å": 0.44, "Bader_charge_e": [1.99, 2.27], "change_of_Löwdin_charge_e": 0.22, "back_bonds_an_atom": {"before": 5.0, "kept": 5.0}, "kept_back_bonds": {"to": "N", "length_Å": [2.268, 2.382], "ICOHP_eV": [-3.69, -2.88], "ICOBI": [0.581, 0.457]}}], "broken_back_bonds_in_the_cell": 0}, "levels_eV": {"work_function_before_and_after": {"r²SCAN+rVV10": [2.29, 5.96], "RPBE": [2.13, 5.75], "rev-vdW-DF2": [2.72, 6.04]}, "its_change": {"r²SCAN+rVV10": 3.68, "RPBE": 3.62, "rev-vdW-DF2": 3.32}}, "other_structures": {"others_that_r²SCAN+rVV10_relaxed_to_within_0.01_to_0.2_eV_a_cell": 0, "some_with_other_sites_or_bonds (which needn't be the next lowest)": [{"r²SCAN+rVV10_energy_above_this_one_eV_a_cell": 1.11, "added_atoms": "4 Cl bonded to 1 Zr; 4 Cl bonded to 2 Zr. Broken bonds of the surface's own: 5. New ones: 1."}]}, "structure": {"about": "Relaxed in r²SCAN+rVV10, in Cartesian Å, and without its 32 deepest atoms.", "cell": [[9.154, 0.0, 0.0], [0.0, 9.154, 0.0], [0.0, 0.0, 26.0]], "added": ["Cl 4.58 0.00 11.35", "Cl 6.87 6.87 11.35", "Cl 9.15 4.58 11.35", "Cl 2.29 2.29 11.35", "Cl 1.14 8.01 11.21", "Cl 3.43 5.72 11.21", "Cl 5.72 3.43 11.21", "Cl 8.01 1.14 11.21"], "others": ["Zr 2.29 6.87 9.21", "Zr 9.15 0.00 9.21", "Zr 4.58 4.58 9.21", "Zr 6.87 2.29 9.21", "Zr 2.29 2.29 9.01", "Zr 6.87 6.87 9.01", "Zr 4.58 0.00 9.01", "Zr 0.00 4.58 9.01", "N 2.28 4.56 8.74", "N 4.59 6.88 8.74", "N 2.30 0.01 8.74", "N 4.56 2.28 8.74", "N 6.88 4.59 8.74", "N 9.14 6.85 8.74", "N 6.85 9.14 8.74", "N 0.01 2.30 8.74", "N 0.00 0.00 6.70", "N 4.58 4.58 6.70", "N 6.87 2.29 6.70", "N 2.29 6.87 6.70", "N 6.87 6.87 6.64", "N 4.58 0.00 6.64", "N 0.00 4.58 6.64", "N 2.29 2.29 6.64", "Zr 6.88 0.01 6.58", "Zr 6.85 4.57 6.58", "Zr 0.01 6.88 6.58", "Zr 9.14 2.28 6.58", "Zr 2.30 4.59 6.58", "Zr 4.57 6.85 6.58", "Zr 2.28 9.14 6.58", "Zr 4.59 2.30 6.58"]}, "second_search": {"method": "A random sample of series was searched again, twice as hard and from another seed, with the same DFT. The rest of this record is the first search's.", "lowest_structure_in_r²SCAN+rVV10": "The added atoms lie on the surface, and break none of its back bonds.", "mean_energy_of 1/2 Cl₂(g) → Cl(surface), eV": {"r²SCAN+rVV10": -2.95, "RPBE": -2.16, "rev-vdW-DF2": -2.62}, "change_of_the_work_function_eV": {"r²SCAN+rVV10": 3.68, "RPBE": 3.62, "rev-vdW-DF2": 3.32}}, "run_times": ["r²SCAN+rVV10 relaxation of the starting surface in our DFT code, with other functionals' single points (64 atoms): 1,320 s on 16 vCPUs (AMD EPYC).", "r²SCAN+rVV10 relaxations of a gas in our DFT code, with other functionals' single points, 7 runs (1 to 5 atoms): 29 to 1,757 s each on 8 vCPUs (AMD EPYC, Intel Xeon).", "relaxations with the treatment undone, on the learned potential PET-MAD-S (1.6): 21 s on 32 vCPUs (AMD EPYC).", "r²SCAN+rVV10 relaxations of the surfaces that products leave behind, in our DFT code, with other functionals' single points, 2 runs (63 to 67 atoms): 654 to 1,595 s each on 32 vCPUs (AMD EPYC, Intel Xeon).", "basin hopping on the learned potentials PET-MAD-XS and PET-MAD-S (1.6), 4 runs (72 atoms): 722 to 1,898 s each on 16 vCPUs (AMD EPYC, Intel Xeon).", "r²SCAN+rVV10 relaxations of a coverage's candidates in our DFT code, with other functionals' single points, 4 runs (72 atoms): 1,585 to 3,143 s each on 32 vCPUs (AMD EPYC).", "relaxations with a learned potential, and not DFT, 4 runs (72 atoms): 1 s each on one shared H100.", "a look for atoms to remove, on the learned potential PET-MAD-S (1.6): 28 s on 32 vCPUs (AMD EPYC 9755)."]}